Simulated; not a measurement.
{"formula": "CaWON2", "space_group": "P1", "property": "refractive index and optical absorption", "method": {"name": "r²SCAN by independent particles, moved to HSE06's gap, without excitons, local fields, phonons or spin–orbit coupling", "program": "dft", "known_error": "In our tests on 54 crystals with direct gaps over 1.2 eV, it missed the refractive index measured below the gap by 3% on average, while Abbe numbers were about a quarter too high, and absorption near the edge was often only half the measured."}, "notes": ["If p, d or f levels of W form a band edge, spin–orbit coupling mixes them, which can brighten a weak or forbidden transition, though not one that parity forbids, and can shrink the spread between polarisations.", "The onsets share the error of HSE06's gap. In our tests on 150 semiconductors to which it gave 1 to 4 eV, HSE06 missed the measured gap by 0.3 eV on average, and was up to about 1 eV too narrow in ionic ones."], "caution": "Some of these results are doubtful; see the notes after them.", "values": {"refractive_index_at_long_wavelengths": 2.91, "electronic_permittivity": 8.47, "refractive_index_at_589_nm": 3.5, "refractive_index_at_589_nm_by_polarisation": {"nearly perpendicular to the ac plane": 3.14, "at 22° from c": 3.46, "at 4° from a": 3.87}, "birefringence_at_long_wavelengths": 0.239, "birefringence_at_589_nm": 0.731, "abbe_number": null, "onset_of_direct_absorption_at_1_per_μm_eV": 1.84, "onset_above_band_gap_eV": 0.2, "onset_of_direct_absorption_at_10_per_μm_eV": 2.61, "direct_absorption_at_589_nm_per_μm": 4.9, "efficiency_of_an_ideal_solar_cell_0.5_μm_thick_by_direct_absorption_percent": 22.6}, "structure": {"cell": {"a": 5.516, "b": 5.533, "c": 9.632, "alpha": 74.29, "beta": 73.61, "gamma": 60.7}, "sites": [["Ca", "1a", 0, 0, 0], ["Ca", "1a", 0.2383, 0.2488, 0.2526], ["Ca", "1a", 0.4919, 0.49, 0.4991], ["Ca", "1a", 0.7449, 0.7788, 0.7348], ["W", "1a", 0.0939, 0.1504, 0.6344], ["W", "1a", 0.3542, 0.3984, 0.8727], ["W", "1a", 0.6291, 0.6328, 0.1173], ["W", "1a", 0.8778, 0.8561, 0.3672], ["O", "1a", 0.0791, 0.9032, 0.5303], ["O", "1a", 0.5181, 0.0271, 0.5312], ["O", "1a", 0.5618, 0.3766, 0.0441], ["O", "1a", 0.7846, 0.2494, 0.3019], ["N", "1a", 0.0203, 0.4843, 0.0339], ["N", "1a", 0.2112, 0.3155, 0.7521], ["N", "1a", 0.232, 0.717, 0.255], ["N", "1a", 0.2987, 0.7505, 0.7863], ["N", "1a", 0.487, 0.9447, 0.992], ["N", "1a", 0.6839, 0.8099, 0.2595], ["N", "1a", 0.7647, 0.2073, 0.7671], ["N", "1a", 0.9605, 0.4802, 0.502]], "relaxed_in": "r²SCAN", "starting_structure": "a calculated one from the Open Quantum Materials Database"}, "ground_state": {"method": "r²SCAN", "program": "dft", "energy_above_hull_meV_per_atom": 0, "magnetic_order": "none"}, "notes_on_the_results": {"notes": ["Every transition is moved up by 0.54 eV, which makes the least direct gap 1.76 eV, as in HSE06. The band gap in HSE06 is 1.63 eV, and without phonons nothing is absorbed between the two.", "The transition across r²SCAN's least direct gap, at Γ, is weak: its Kane energy 2|p|²/m is 0.16 eV, as a mean over polarisations. The first transition at that point whose mean Kane energy is 1 eV or more lies 1.21 eV higher.", "Some polarisation reaches 1 per μm at 1.78 eV, and at 2.08 eV all of them do, a spread of 0.30 eV. The first polarisation lies at 12° from c and the last nearly perpendicular to the ac plane, 76° apart.", "Up to 9 eV, the mean ε₂, smoothed, has peaks of 8.9 at 4.0 eV and 9.2 at 5.0 eV.", "Light of 589 nm lies above the direct gap, so the index there is the real part of a complex one, which we haven't tested and which can change fast with the wavelength. The mean index rises by 0.2246 from 656 to 486 nm, for an Abbe number of 11.1, which doesn't count, since the crystal absorbs at or near those wavelengths.", "Sunlight (AM1.5G) offers 24.6 mA/cm² above the band gap of 1.63 eV, of which a film 500 nm thick on a mirror, with no reflection at its front, absorbs 18.5 by direct transitions. With only the radiative loss of a perfect absorber with that gap, a film's efficiency would be 22.6%.", "The remaining notes are on the crystal's structure and ground state.", "At its size, the gap in r²SCAN is typically 20 to 40% too narrow, by our tests, and can be under half the real one."]}, "run_times": {"this_property": ["HSE06 single point with band energies (20 atoms, 75 k-points, bands at 6 k-points): 91 s on 16 vCPUs (AMD EPYC).", "r²SCAN single point with independent-particle optics, 2 runs (20 atoms, 75 k-points): 22 s (1 k-point for the optics, 66 empty bands) and 5.1 min (95 empty bands) on 16 vCPUs (AMD EPYC).", "Together these used 1.9 vCPU-hours."]}}